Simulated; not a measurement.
{"title": "Cr dissolved in β-W", "series": ["Cr in elemental metals, between the sites", "Cr in elemental metals, on the host's site", "Guests in β-W, between the sites", "Guests in β-W, on the host's site"], "method": "Plane-wave PAW DFT in our DFT code, in a neutral periodic cell of the ideal crystal, of fixed size, at 0 K, with no zero-point energy or spin–orbit coupling. The learned potential PET-OMat-S 1.0 proposed starting structures, and gives none of the values. r²SCAN relaxed them with quicker settings: a 2×2×2 k-mesh, a smearing of 0.2 eV, coarser grids, larger cores for a host's late metals, and plane waves that fade out around 390 eV. r²SCAN's energies are single points at those structures, on a 5×5×5 mesh (interpolated from a coarser one) with that cutoff at 510 eV and a search for lower electronic and magnetic states, and are extrapolated from a smearing of 0.1 eV to none. PBEsol, RPBE and optB86b-vdW gave single points on the coarse mesh, with spin only where r²SCAN has moments and with those structures stretched to each one's own lattice, and take r²SCAN's correction for the mesh.", "definitions": "A solution energy is that of putting one guest atom in the crystal, and is positive where that costs energy. The guest comes from body-centred cubic Cr, begun antiferromagnetic, whose atoms' moments, in μB, are 2.5 in r²SCAN, 0.0 in PBEsol, 1.4 in RPBE and 0.8 in optB86b-vdW. A removed host atom joins the host. A relaxation volume is by how much the defect would swell a free crystal, from the cell's pressure. The strain energy is roughly what that swelling would take off the solution energy, and hasn't been taken off. A route's highest saddle includes the making of any vacancy, and so is its activation energy in equilibrium, along its easiest direction. Routes and sites that aren't listed aren't compared, and may be lower.", "known_errors": "These solution energies haven't been checked against measurements. Fast diffusers' activation energies in Ti and Zr were on average 24% off the measured ones. That misses our mark for the values. In metals, solutes' activation energies by vacancies were on average 6% off the measured ones, and their differences 74%. That misses our mark for the differences. In tests, a final mesh 1.6 times as dense moved 9 solution energies by 0.03 eV on average (0.9% of their size, and 0.06 eV at most). Cells of twice the size moved 15 solution energies by 0.05 eV on average (1.4% of their size, and 0.19 eV at most). VASP in our DFT code's place moved 9 solution energies by 0.01 eV on average (0.3% of their size, and 0.03 eV at most).", "host": {"name": "β-W", "structure": "A15 (the β phase)", "space_group": "Pm-3n (223)", "r²SCAN lattice constants, Å": [5.054, 5.054, 5.054], "r²SCAN bulk modulus, GPa": 314, "supercell": "128 sites, at least 14.29 Å from their images"}, "sites": {"on the W site": {"solution energy, eV": {"r²SCAN": 0.57, "PBEsol": 0.27, "RPBE": 0.29, "optB86b-vdW": 0.29}, "agreement": "r²SCAN, PBEsol, RPBE and optB86b-vdW put it from 0.27 to 0.57 eV, a spread of 53% of r²SCAN's value.", "in r²SCAN": {"guest's nearest atoms' distances, Å": {"W": [2.79, 2.79, 2.79, 2.79, 2.79, 2.79, 2.79, 2.79, 2.79, 2.79, 2.79, 2.79]}, "guest's Bader charge, e": 0.27, "guest's Bader volume, Å³": 11.6, "guest's moment, μB": 0.0, "relaxation volume, Å³": -4.4, "those distances in the perfect crystal, Å": {"W": [2.83, 2.83, 2.83, 2.83, 2.83, 2.83, 2.83, 2.83, 2.83, 2.83, 2.83, 2.83]}, "guest's distance from the site, Å": 0.0, "largest move of a host atom, Å": 0.04, "strain energy of the fixed cell, eV": 0.01, "atoms around the guest (x y z from it, Å)": "W -1.26 0.00 -2.49; W 1.26 0.00 2.49; W 1.26 0.00 -2.49; W -1.26 0.00 2.49; W 0.00 -2.49 -1.26; W 0.00 -2.49 1.26; W 0.00 2.49 -1.26; W -2.49 -1.26 0.00; W 0.00 2.49 1.26; W 2.49 -1.26 0.00; W 2.49 1.26 0.00; W -2.49 1.26 0.00", "each Wyckoff site's energy over the lowest, with the quicker settings, eV": [["2a", 0.0], ["6c", 0.18]]}}, "added, as an interstitial": {"solution energy, eV": {"r²SCAN": 6.04, "PBEsol": 5.63, "RPBE": 5.51, "optB86b-vdW": 5.45}, "agreement": "r²SCAN, PBEsol, RPBE and optB86b-vdW put it from 5.45 to 6.04 eV, a spread of 10% of r²SCAN's value.", "in r²SCAN": {"form": "The guest lies off the sites, 1.78 Å from the nearest.", "guest's nearest atoms' distances, Å": {"W": [2.24, 2.24, 2.25, 2.29, 2.29]}, "guest's Bader charge, e": -0.08, "guest's Bader volume, Å³": 10.3, "guest's moment, μB": 0.0, "relaxation volume, Å³": 16.4, "atoms around the guest (x y z from it, Å)": "W 1.58 -0.01 1.59; W -0.01 1.58 -1.59; W -1.59 -1.59 0.00; W -1.32 1.32 1.32; W 1.32 -1.32 -1.32; W 1.25 2.51 1.28; W 2.51 1.25 -1.28; W -2.52 1.28 -1.26; W -1.26 -1.28 -2.51; W 1.27 -2.52 1.26; W -1.28 -1.26 2.51", "strain energy of the fixed cell, eV": 0.13}}}, "compared": {"lowest of these sites": {"r²SCAN": "W site", "PBEsol": "W site", "RPBE": "W site", "optB86b-vdW": "W site"}, "each route's highest saddle over the guest on its lowest site, eV": {"as an interstitial": {"r²SCAN": 6.32, "PBEsol": 6.11, "RPBE": 6.0, "optB86b-vdW": 5.93}, "by vacancies": {"r²SCAN": 6.62, "PBEsol": 6.47, "RPBE": 6.1, "optB86b-vdW": 6.24}}, "lowest of these routes": {"r²SCAN": "as an interstitial", "PBEsol": "as an interstitial", "RPBE": "as an interstitial", "optB86b-vdW": "as an interstitial"}}, "run_times": ["r²SCAN relaxation of the perfect supercell, in our DFT code (128 atoms): 149 s on 16 vCPUs (AMD EPYC).", "r²SCAN single points at the full cutoff, on the fine mesh with a search for lower electronic states, and on the coarse mesh, in our DFT code (128 atoms): 748 s on 32 vCPUs (Intel Xeon).", "single points in PBEsol, RPBE, optB86b-vdW, in our DFT code (128 atoms): 363 s on 8 vCPUs (AMD EPYC).", "relaxations of a reference crystal or molecule in each functional, in our DFT code, 6 runs (1 to 8 atoms): 8 to 35 s each on 8 vCPUs (AMD EPYC).", "a search for single sites' forms with the learned potential PET-OMat-S 1.0, which only proposes structures (128 atoms): 112 s on 4 vCPUs (AMD EPYC).", "r²SCAN relaxations of one site, in our DFT code (128 atoms): 1,432 s on 8 vCPUs (AMD EPYC 9755).", "r²SCAN single points at the full cutoff, on the fine mesh with a search for lower electronic states, and on the coarse mesh, in our DFT code, 3 runs (128 to 129 atoms): 60 to 64 s each on one H100.", "single points in PBEsol, RPBE, optB86b-vdW, in our DFT code, 2 runs (128 to 129 atoms): 12 to 21 s each on one H100.", "a search for forms and paths with the learned potential PET-OMat-S 1.0, which only proposes structures (129 atoms): 894 s on 8 vCPUs (AMD EPYC).", "a stretch of the search for the lowest path, which is many r²SCAN relaxations and elastic bands, in our DFT code (129 atoms): 211 s on one H100."]}